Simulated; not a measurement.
{"formula": "Mn2ZrAl", "space_group": "Fm-3m", "property": "magnetic ground state among collinear orders", "method": {"name": "r²SCAN", "program": "dft", "known_error": "On metals of V to Ni other than oxides and halides in our tests, it told rightly whether a magnet has a net moment or is an antiferromagnet in 82 of 96, made strong magnets' net moments 14% too large on average, and gave moments to 13 of 22 that have no magnetic order. Its competing phases and elements may have used any of our builds. Put on one zero, their energies agreed within 0.13 meV per atom in nine of ten, but about one magnetic run in fifty ended in another state."}, "notes": ["The moments are spins alone, and a site's is that within a sphere whose radius is about 0.4 of its atom's shortest bond.", "Moments that are too large can reverse the polarisation's sign, as they do in iron.", "In our tests r²SCAN made most magnetic metals' net moments too large, a few by over half. A weak moment can be several times too large, and even a large one may not be real.", "r²SCAN's large moments on Mn made several metals' volumes over 5% too large in our tests."], "caution": "Some of these results are doubtful; see the notes after them.", "structure": {"cell": {"a": 6.365}, "sites": [["Mn", "8c", 0.25, 0.25, 0.25], ["Zr", "4a", 0, 0, 0], ["Al", "4b", 0.5, 0.5, 0.5]], "relaxed_in": "r²SCAN", "starting_structure": "a calculated one from the Open Quantum Materials Database"}, "values": {"magnetic_order": "ferrimagnetic", "kind_of_order_is_decided_in_this_method": true, "net_moment_μB_per_formula_unit": 5.67, "magnetisation_T": 1.03, "site_moments_μB": {"Mn": 3.37, "Zr": -0.61, "Al": -0.12}, "spin_polarisation_at_fermi_level_percent": -26, "list_of_orders": [{"order": "parallel spins on Mn with Zr opposed", "energy_meV_per_magnetic_atom": 0}, {"order": "spins opposed in 1/6 of the Mn–Mn pairs at 3.18 Å", "energy_meV_per_magnetic_atom": 43}, {"order": "spins opposed in 2/3 of the Mn–Mn pairs at 3.18 Å", "energy_meV_per_magnetic_atom": 61}, {"order": "spins opposed in 1/3 of the Mn–Mn pairs at 3.18 Å", "energy_meV_per_magnetic_atom": 75}, {"order": "spins opposed in all of the Mn–Mn pairs at 3.18 Å", "energy_meV_per_magnetic_atom": 528}]}, "ground_state": {"method": "r²SCAN", "program": "dft", "energy_above_hull_meV_per_atom": 114}, "notes_on_the_results": {"notes": ["By their coarse meshes of k-points, the list's energies can be several meV off.", "The polarisation is averaged over about 0.1 eV, and is negative since it favours the minority spin.", "This is the lowest state found from eight collinear starts. The list's distances and energies, per Mn, are from rougher runs with fewer k-points, on the structure relaxed from parallel spins. With the two compared states relaxed and with the full k-points, the best other state of short period whose large spins aren't parallel (spins opposed in 2/3 of the pairs at 3.18 Å) lies 55 meV per Mn higher. An order that turns over less often, as with two layers up and two down, or unevenly, as with one spin in four, lies closer to parallel spins, at +32 meV per Mn with the full k-points, but isn't counted as the best other state. At least one more order whose period is longer than the shortest in its direction lies closer too, and isn't counted either. The list leaves out further states, from +87 up."]}}